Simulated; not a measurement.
{"formula": "PbO2", "space_group": "I4/m", "property": "band gap under pressure", "method": {"name": "r²SCAN, from cells of slightly less and more volume with the shape and atoms relaxed, at 0 K", "program": "dft", "known_error": "In our tests of r²SCAN on nine mostly stiff crystals without moments, the gap's dE/d ln V was on average 1.0 eV from the measured one and its dE/dP 7 meV per GPa, though a soft crystal's error per GPa can be many times that."}, "notes": ["The slopes leave out spin–orbit coupling, which can change them."], "caution": "The crystal's structure or ground state is in some doubt; see the notes after the results.", "values": {"gap_slope_with_pressure_meV_per_GPa": 40.2, "gap_slope_with_log_volume_eV": -2.75, "least_direct_gap_slope_with_log_volume_eV": -3.46, "hydrostatic_bulk_modulus_GPa": 68.4}, "measured": ["Measured on PbO2 (P42/mnm): bulk modulus 170 GPa."], "structure": {"cell": {"a": 11.205, "c": 3.379}, "sites": [["Pb", "8h", 0.1509, 0.3351, 0], ["O", "8h", 0.0413, 0.6596, 0], ["O", "8h", 0.2893, 0.6559, 0]], "relaxed_in": "r²SCAN", "starting_structure": "a calculated one from the Alexandria database"}, "ground_state": {"method": "r²SCAN", "program": "dft", "energy_above_hull_meV_per_atom": 76, "band_gap_eV": 0.7, "band_gap_with_spin_orbit_eV": 0.72, "magnetic_order": "none"}, "notes_on_the_results": {"notes": ["With 2% less and more volume (steps of 0.02 in ln V), and the shape and atoms relaxed, the pressure changes by +1.42 and −1.31 GPa, which is a bulk modulus of 68.4 GPa. Each 1% of volume changes a by 0.47% and c by 0.06%.", "The r²SCAN gap changes by +59 meV when squeezed and by −51 meV when stretched, so dE/d ln V is −2.75 eV and dE/dP is 40.2 meV per GPa.", "The least direct gap changes by +73 meV when squeezed and by −66 meV when stretched, so its dE/d ln V is −3.46 eV and its dE/dP is 50.6 meV per GPa.", "The remaining notes are on the crystal's structure and ground state.", "The crystal lies 76 meV per atom above another structure of this formula, a measured one (COD 9014175) in space group P4_2/mnm.", "At its size, the gap in r²SCAN is typically 20 to 40% too narrow, by our tests, and can be under half the real one."]}, "run_times": {"this_property": ["r²SCAN relaxation in a fixed cell, 5 runs (12 atoms, 192 k-points): from 5 s (1 step) to 23 s (4 steps) on 16 vCPUs, summing to 65 s.", "r²SCAN single point with band energies, 3 runs (12 atoms, 96 k-points, bands at 40 k-points): 10 to 14 s each on 4 vCPUs (AMD EPYC), summing to 38 s.", "Together these used 20 vCPU-minutes."]}}